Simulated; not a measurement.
{"formula": "YbMn2As2", "space_group": "P-3m1", "property": "altermagnetism and spin splitting", "method": {"name": "r²SCAN", "program": "dft", "known_error": "Its classing of a given order agreed with a second analysis for all 137 antiferromagnets in our tests, so it is as sure as the calculated order and structure."}, "notes": ["In the calculated order, spins are opposed in all of the Mn–Mn pairs at 2.94 Å and in none at 4.19 Å. The real crystal's pattern can be another.", "The values leave out spin–orbit coupling.", "The remaining notes are on the crystal's structure and ground state.", "r²SCAN binds trivalent Yb too weakly, by about 0.6 eV for each Yb atom beyond its usual error, and divalent YbCl₂ by 0.4, in our tests against measurement.", "r²SCAN can give a metal moments that are too large, or that the real one lacks, and can choose the wrong order.", "r²SCAN's large moments on Mn made several metals' volumes over 5% too large in our tests."], "caution": "The crystal's structure or ground state is in some doubt; see the notes after the results.", "structure": {"cell": {"a": 4.192, "c": 6.803}, "sites": [["Yb", "1a", 0, 0, 0], ["Mn", "2d", "1/3", "2/3", 0.3773], ["As", "2d", "1/3", "2/3", 0.748]], "relaxed_in": "r²SCAN", "starting_structure": "a measured one from the Crystallography Open Database"}, "values": {"is_altermagnet": false, "largest_spin_moment_within_a_sphere_μB": 3.98}, "ground_state": {"method": "r²SCAN", "program": "dft", "energy_above_hull_meV_per_atom": 0, "magnetic_order": "antiferromagnetic"}, "notes_on_the_results": {"notes": ["It isn't an altermagnet, since an inversion takes one spin's atoms to the other's, which makes the two spins' bands the same at every k-point. None of the orders that were searched is one.", "The remaining notes are on the crystal's structure and ground state.", "r²SCAN puts ytterbium's filled 4f states too high, which often closes a gap. In that functional the crystal's electrons nearly fill whole bands, so the real one may well be a semiconductor.", "Spin–orbit coupling takes the ground state's density of states at the Fermi level from 0.16 to 0.91 per eV per atom. So large a change may come from a sharp peak, and is then unreliable."]}}